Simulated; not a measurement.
{"formula": "Zn2In3Ga7", "space_group": "P2/m", "property": "orbital make-up of the electronic states", "method": {"name": "r²SCAN, with Löwdin's projections of the states", "program": "our DFT code", "known_error": "In our tests on 61 crystals, our DFT code and VASP agreed within 0.05 eV on a centre and 1 point on a share nine times in ten, but another choice of orbitals often changes a share by 10 to 60% of itself, and typically moves a centre by 0.1 eV, or by 0.3 for an early metal's d and 0.7 for a metal's p."}, "notes": ["Our DFT code projects the states on free atoms' orbitals, made orthogonal by Löwdin's method, and our own script averages over energy, so counts and shares are approximate.", "A shell's centre is the mean energy of the middle 80% of its filled states, over all its element's atoms, and its marks are the means around their 10% and 90% points. Its count includes its share of the bonds, so a formally empty shell has one too.", "In our tests against measurement (in arXiv:1505.05245 and arXiv:2007.11150), r²SCAN put the d states of Zn and Cd 1.6 to 3.2 eV too high.", "Energies are from the Fermi level, and states are counted down to −17 eV. A shell may have gaps between its marks, so its centre is a mean and needn't be a level. Weight in a distant band can pull a mark far out, and the centre too.", "Densities of states are of both spins, and are converged to about 5%, except beside narrow peaks and in dips. Those at the Fermi level are averaged over about 0.1 eV, so beside a steep edge they take in its tail.", "The rest of the states lies in shells that aren't named, such as most elements' outer s, or in no orbital, as between the atoms. Most metals' empty p shells aren't projected on, so their neighbours' counts and shares take in part of that weight.", "These states are calculated without spin–orbit coupling, which would split In 5p."], "caution": "The crystal's structure or ground state is in some doubt; see the notes after the results.", "values": {"filled_shells": {"Zn 3d": {"electrons_per_atom": 9.9, "centre_eV": -7.86, "lower_mark_eV": -8.1, "upper_mark_eV": -7.6}, "In 5s": {"electrons_per_atom": 1.3, "centre_eV": -4.51, "lower_mark_eV": -8.7, "upper_mark_eV": -1.0}, "In 5p": {"electrons_per_atom": 1.7, "centre_eV": -3.88, "lower_mark_eV": -8.9, "upper_mark_eV": -0.6}, "Ga 4s": {"electrons_per_atom": 1.2, "centre_eV": -5.94, "lower_mark_eV": -9.7, "upper_mark_eV": -1.6}, "Ga 4p": {"electrons_per_atom": 2.1, "centre_eV": -3.69, "lower_mark_eV": -8.4, "upper_mark_eV": -0.6}}, "states_at_the_fermi_level_per_eV_per_atom": 0.37, "mean_states_per_eV_per_atom_in_ranges_from_the_fermi_level": {"−1.5 to 0 eV": 0.38, "−0.3 to 0 eV": 0.37, "0 to 0.3 eV": 0.37, "0 to 1.5 eV": 0.38}, "shares_at_the_fermi_level_percent": {"Ga 4p": 52, "In 5p": 19, "Ga 4s": 13, "In 5s": 9, "Zn 3d": 1, "the rest": 7}, "states_at_the_fermi_level_per_eV_per_atom_of_its_element": {"Zn 3d": 0.014, "In 5s": 0.13, "In 5p": 0.28, "Ga 4s": 0.082, "Ga 4p": 0.33}}, "structure": {"cell": {"a": 4.16, "b": 3.962, "c": 14.787, "beta": 87.09}, "sites": [["Zn", "2m", 0.2853, 0, 0.2849], ["In", "1a", 0, 0, 0], ["In", "2n", 0.2279, 0.5, 0.6326], ["Ga", "1e", 0.5, 0.5, 0], ["Ga", "2m", 0.2588, 0, 0.4524], ["Ga", "2m", 0.2082, 0, 0.8183], ["Ga", "2n", 0.2752, 0.5, 0.1667]], "relaxed_in": "r²SCAN", "starting_structure": "a calculated one from the Alexandria database"}, "ground_state": {"method": "r²SCAN", "program": "our DFT code", "energy_above_hull_meV_per_atom": 104, "magnetic_order": "none"}, "notes_on_the_results": {"notes": ["Within 1.5 eV of the Fermi level the density of states, per eV and atom and averaged over about 0.1 eV, is highest (0.39) at −0.65 eV. Within 1.5 eV of the Fermi level it is lowest (0.36) at +0.15 eV.", "The remaining notes are on the crystal's structure and ground state.", "The crystal's relaxation moved far from the starting structure."]}, "run_times": {"this_property": ["Our DFT code, r²SCAN single point with density of states (12 atoms, 243 k-points, 1,360-point k-mesh for the density of states): 65 s on 16 vCPUs (Intel Xeon)."]}}